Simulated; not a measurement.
{"series": "Films of TaIr (space group Pmma) with diffuse faces", "what_changes": "the face and the current's direction", "about": "These values are gathered from the members' own records, and the series may have further members that aren't given here. A pair of members is compared in the methods that have both. The methods disagree on it if two put it in opposite orders, each by more than any stated margin, and it's otherwise too close to tell if one is within that margin. Signs are counted likewise. A percentage is null where the mean size is within the margin. Agreement between methods doesn't show that they're right.", "quantities": [{"quantity": "the resistivity at 10 nm and 295 K, in µΩ cm", "methods_and_checks": ["Plane-wave PAW DFT, on perfect crystals, each at its functional's own 0 K lattice. Each film or square line is a flawless single crystal at 295 K, with the bulk's bands, and with walls that are assumed to scatter every electron diffusely. Grain boundaries, liners, surface states and confinement are left out, so the narrowest widths only show that model's limit. It's solved in the relaxation-time approximation, in which each state takes the transport time of the nearest patch of the Fermi surface in the bulk's full Boltzmann solution for scattering by phonons. A mean is over 192 evenly spread orientations, as for long grains in series. This model passed its lab check on elemental metals' films. With diffuse faces the main method differed from 16 measured rises in resistivity of thin single-crystal films, of 6 elemental metals and nearly all from one laboratory, by 39% on average (12 too low), where our limit for passing is 50%, and gave about half of the one magnet's. It differed from 12 less certain values by a factor of 1.5 on average. An earlier study of this model missed a stricter limit on more films. Lines are unchecked. No compound has a firm check. The indices count a conventional cell whose a, b and c are 13.78, 2.86 and 4.83 Å. In r²SCAN and r²SCAN with spin–orbit coupling the program warned that its phonons hadn't converged with their meshes. Its lattice has imaginary harmonic phonons at 295 K in r²SCAN, RPBE and r²SCAN with spin–orbit coupling, of up to 6i meV. Whether the real crystal keeps this structure wasn't calculated."], "members": [{"member": "(001), with the current along [010]", "PBEsol": 27.7}, {"member": "(001), with the current at right angles to [010]", "PBEsol": 51.4}, {"member": "(100), with the current along [010]", "PBEsol": 26.5}, {"member": "(100), with the current at right angles to [010]", "PBEsol": 28.9}, {"member": "(010), with the current along [001]", "PBEsol": 29.2}, {"member": "(010), with the current at right angles to [001]", "PBEsol": 49.0}, {"member": "(110), with the current along [001]", "PBEsol": 29.3}, {"member": "(110), with the current at right angles to [001]", "PBEsol": 48.7}, {"member": "(101), with the current along [010]", "PBEsol": 27.7}, {"member": "(101), with the current at right angles to [010]", "PBEsol": 49.6}, {"member": "(011), with the current along [01-1]", "PBEsol": 31.1}, {"member": "(011), with the current at right angles to [01-1]", "PBEsol": 50.0}, {"member": "(111), with the current along [01-1]", "PBEsol": 31.0}, {"member": "(111), with the current at right angles to [01-1]", "PBEsol": 49.6}]}]}